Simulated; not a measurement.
{"formula": "TlInTe2", "space_group": "I4/mcm", "property": "relaxed structure and ground state", "method": {"name": "r²SCAN+D3", "program": "dft", "in_general": "The crystal is relaxed with density functional theory in a plane-wave PAW code, using r²SCAN+D3, with spin. That is r²SCAN, a meta-GGA functional, with the D3(BJ) correction for dispersion forces. DFT starts from a learned potential's guess (PET-MAD or PET-OMat) where that lies near the starting structure, and from the starting structure too where the guess goes far. A few collinear magnetic orders are tried wherever a moment survives, and the relaxation keeps the starting symmetry unless such an order lowers it. All this is at 0 K, for perfectly ordered crystals, without zero-point energy, spin–orbit coupling or a Hubbard U. D3 adds an attraction between pairs of atoms, whose strength goes by their elements and their numbers of neighbours. It is used with Becke–Johnson damping and without its three-body term. D4 has one, but its pair terms differ too, since they depend on charges and have other fitted numbers. In the binding between layers, chains or molecules, that difference outweighed the triples in about half of 38 crystals that we compared. For some elements the pairs' strength can change abruptly with the number of neighbours, which put steps of up to 75 meV per atom in the energies of their measured crystals as we scaled the cells. Such steps turned up with Cr, Mn, Fe, Co, Ni, Ge, Mo, Tc, Ru, Pd, In, Sn, W, Re, Tl and Pb, though seldom with some of them.", "caveats": ["Spin–orbit coupling, which is left out, may narrow or close this gap. In our tests on 202 insulators with thallium, pooled over methods from PBE and r²SCAN to hybrids and G₀W₀, it took 0.15 eV off the gap in the median, and up to 1.0."]}, "notes": ["The dispersion term of r²SCAN+D3 can change abruptly with an atom's number of neighbours. As we scaled measured crystals' cells, this put steps of up to 5 meV per atom in the energies of some with In, and of up to 6 meV per atom in the energies of some with Tl. We didn't check this crystal or its elements' references for such a step. One could make its cell and energy wrong."], "values": {"volume_Å3_per_atom": 33.16, "density_g_per_cm3": 7.19, "formation_energy_eV_per_atom": -0.483, "band_gap_eV": 0.79, "least_direct_gap_eV": 1.0, "magnetic_order": "none"}, "structure": {"cell": {"a": 8.561, "c": 7.239}, "sites": [["Tl", "4a", 0, 0, 0.25], ["In", "4b", 0, 0.5, 0.25], ["Te", "8h", 0.1791, 0.6791, 0]], "relaxed_in": "r²SCAN+D3", "starting_structure": "a measured one from the Crystallography Open Database", "before_relaxation": {"space_group": "I4/mcm", "cell": {"a": 8.478, "c": 7.185}, "sites": [["Tl", "4a", 0, 0, 0.25], ["In", "4b", 0, 0.5, 0.25], ["Te", "8h", 0.18, 0.68, 0]]}}, "measured": ["Measured at an unlisted temperature: a = 8.478 Å and c = 7.185 Å (Banys et al., Materials Letters 9, 269, 1990; COD 1537729). The relaxed volume is 2.7% larger. In the measured cell, the relaxed fractional coordinates put every atom within 0.02 Å of its measured place."], "notes_on_the_results": {"notes": ["Relaxed TlInTe₂: space group I4/mcm, 8 atoms in the primitive cell, 33.16 Å³ per atom, 7.19 g/cm³", "Neighbours: Tl has 2 Tl at 3.62 Å and 8 Te at 3.63 Å. In has 4 Te at 2.82 Å [InTe₄ tetrahedron, angles 100 to 114°]. Te has 2 In at 2.82 Å (80° apart) and 4 Tl at 3.63 Å. The shortest In–In distance is 3.62 Å.", "Formation energy: −0.483 eV per atom, from hcp Tl (space group P6_3/mmc), fcc In (space group Fm-3m, not its usual form) and trigonal Te (space group P3_121).", "Magnetism: no moments survive from a start with parallel spins.", "Band gap (r²SCAN+D3): 0.79 eV, indirect, from the zone-boundary point k = (1, 0, 0) to a point near k = (0.5, 0.5, 0.25). The least direct gap is 1.00 eV, at a point near k = (1, 0, 0.1). Spin–orbit coupling, which is left out, may narrow or close this gap. In our tests on 202 insulators with thallium, pooled over methods from PBE and r²SCAN to hybrids and G₀W₀, it took 0.15 eV off the gap in the median, and up to 1.0. Here k is in the reciprocal axes of the conventional cell."]}, "run_times": {"this_calculation": ["r²SCAN+D3 single point (8 atoms, 32 k-points, spin-polarised): 26 s on 4 vCPUs (Intel Xeon).", "r²SCAN+D3 relaxation, 2 runs (8 atoms): 56 s (144 k-points, 5 steps) and 71 s (32 k-points, 13 steps) on 4 vCPUs (Intel Xeon).", "r²SCAN+D3 single point with band energies, 3 runs (8 atoms, 32 k-points): from 7 s (bands at 36 k-points) to 9 s (bands at 11 k-points) on 4 vCPUs, summing to 24 s.", "s-dftd3, D3 dispersion energies at several volumes (8 atoms): 1 s on 4 vCPUs (AMD EPYC).", "Together these used 12 vCPU-minutes."]}}